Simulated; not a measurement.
{"formula": "TiNb2Si6", "space_group": "C222", "property": "electric field gradients and quadrupole couplings", "method": {"name": "r²SCAN", "program": "dft", "known_error": "In our tests on 74 crystals, 83 quadrupole couplings of various elements lay typically 10% from the measured ones, and within 25% four times in five, though small ones can be far off."}, "notes": ["The gradients are for atoms at rest. Vzz is the tensor's principal value of largest size. A coupling is the size of eQVzz/h, for the isotope's tabulated quadrupole moment Q (Stone, IAEA, INDC(NDS)-0833, 2021). A site's number counts its element's sites in the structure's order."], "caution": "Some of these results are doubtful; see the notes after them.", "structure": {"cell": {"a": 4.758, "b": 8.277, "c": 6.57}, "sites": [["Ti", "2a", 0, 0, 0], ["Nb", "4k", 0.25, 0.25, 0.6669], ["Si", "4g", 0, 0.3447, 0], ["Si", "8l", 0.2438, 0.42, 0.3313]], "relaxed_in": "r²SCAN", "starting_structure": "a calculated one from the Alexandria database"}, "values": {"sites": {"Ti": {"Vzz_1e21_V_per_m2": 1.66, "asymmetry": 0.79, "isotope": "49Ti", "quadrupole_coupling_size_MHz": 9.93, "highest_NQR_line_MHz": 1.99}, "Nb": {"Vzz_1e21_V_per_m2": 1.89, "asymmetry": 0.6, "Vzz_axis": "towards a neighbouring Si", "isotope": "93Nb", "quadrupole_coupling_size_MHz": 14.6, "highest_NQR_line_MHz": 2.36}, "Si1": {"Vzz_1e21_V_per_m2": -2.63, "asymmetry": 0.32}, "Si2": {"Vzz_1e21_V_per_m2": -2.48, "asymmetry": 0.52}}}, "ground_state": {"method": "r²SCAN", "program": "dft", "energy_above_hull_meV_per_atom": 0, "magnetic_order": "none"}, "notes_on_the_results": {"notes": ["By Löwdin's projections, Nb's d orbitals hold 4.64 electrons, and dxy + dx²−y² − (dxz + dyz)/2 − dz² is +0.09, with z along the axis of Vzz. These counts move charge from anions to cations, so they compare only between sites with like neighbours, and to about 0.03 electron. A positive imbalance makes Vzz more positive, but uneven p orbitals, which aren't counted, often outweigh it.", "At Ti, Si1 and Si2, a coarser mesh of k-points may change the gradient by up to a quarter, or by 0.04 × 10²¹ V/m² where it is small."]}, "run_times": {"this_property": ["r²SCAN single point with electric field gradients, 2 runs (9 atoms): 12 s (1,512 k-points) and 22 s (3,024 k-points) on 16 vCPUs (AMD EPYC).", "r²SCAN single point (9 atoms, 756 k-points): 32 s on 4 vCPUs (AMD EPYC).", "Together these used 11 vCPU-minutes."]}}